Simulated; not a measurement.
{"formula": "CaCO3", "space_group": "R-3c", "property": "the electronic and static permittivities, Born charges and optical vibrations at Γ", "method": {"name": "the dielectric response, starting from the crystal as relaxed in PBEsol", "program": "our DFT code", "run_in": "PBEsol", "as_run": ["Our DFT code calculated the response to a field and the vibrations at Γ by perturbation theory in PBEsol, for the relaxed crystal."], "by_quantity": ["birefringence: PBEsol, of the electrons alone, at long wavelengths; in size", "refractive index: PBEsol, of the electrons alone, at long wavelengths"], "in_general": "Perturbation theory gives the electronic permittivity and, except in most magnets, the Born charges. Where it can't take the ground state's functional, another stands in. Harmonic vibrations give the ions' part. Against measurements, r²SCAN's electronic permittivity was typically 5% off (HSE06's 2%), at worst 31% high or 66% low, and the top frequency 3%. Across 120 crystals, r²SCAN's static permittivity was typically 4% off below 20, and 21% above. Our DFT code gives the electrons' response and force constants. A repeat uses VASP. Our own scripts take slopes where runs give only forces or Berry phases, impose symmetry and sum rules, find the modes, and apply Gonze and Lee's formulas."}, "notes": ["Our DFT code calculated the response to a field and the vibrations at Γ by perturbation theory in PBEsol, for the relaxed crystal."], "values": {"electronic_permittivity": 2.8, "static_permittivity": 8.8, "refractive_index": 1.672, "birefringence": 0.189, "lowest_optical_vibration_at_Γ_in_cm⁻¹": 100, "highest_vibration_at_Γ_without_the_longitudinal_shift_in_cm⁻¹": 1429, "highest_vibration_at_Γ_with_the_longitudinal_shift_in_cm⁻¹": 1540}, "structure": {"cell": {"a": 4.994, "c": 16.881}, "sites": [["Ca", "6b", 0, 0, 0], ["C", "6a", 0, 0, 0.25], ["O", "18e", 0.2584, 0, 0.25]], "relaxed_in": "PBEsol", "starting_structure": "a measured one from the Crystallography Open Database"}, "notes_on_the_results": {"notes": ["Electronic permittivity ε∞, with the ions held: 3.00 in the plane of a and b and 2.38 along c, with a mean of 2.80. Well below the gap and above the vibrations, the mean gives a refractive index of 1.672, and the birefringence is 0.189, with the lower index for a field along c.", "Born charges in e, as means over directions: Ca +2.50, C +2.25 (principal values +0.27, +3.25 and +3.25), O −1.58 (principal values −2.62, −1.35 and −0.78).", "Static permittivity, with the ions free and the cell held: 9.32 in the plane of a and b and 7.78 along c, with a mean of 8.80. Of the 6.01 that the ions add to the mean, 1.61 comes from the vibration at 103 cm⁻¹ (kinetic energy 71% O and 27% Ca), 1.47 from that at 287 cm⁻¹ (52% O and 43% Ca) and 1.14 from that at 100 cm⁻¹ (79% O and 19% Ca). The polar vibrations' mean frequency, weighted by what each adds and taken over inverse squares, is 140 cm⁻¹.", "Optical vibrations at Γ, without the longitudinal shift, run from 100 to 1429 cm⁻¹, and number 27. The lowest one's kinetic energy is 79% O and 19% Ca, and the highest one's 73% C and 27% O. With the field that a long polar wave brings, the highest frequency in any direction is 1540 cm⁻¹."]}, "run_times": {"this_calculation": ["Our DFT code, PBEsol DFPT Γ-point phonons, permittivity and Born charges with their ground state (10 atoms, 108 k-points): 46 s on 4 vCPUs (AMD EPYC)."]}}